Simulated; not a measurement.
{"formula": "AgAuSe2", "space_group": "C2/m", "property": "plasma frequency and Fermi velocity", "method": {"name": "r²SCAN", "program": "The DFT code and BoltzTraP2 26.3.1", "known_error": "In our tests on 28 metals, its plasma frequencies missed the measured ones by 13% in the median and were mostly too high, most of all in the magnets Fe and FeSn, at 1.7 and 2.6 times the measured."}, "notes": ["BoltzTraP2 interpolated the bands from 1691 irreducible k-points. The sums over the Fermi surface are at 300 K, without spin–orbit coupling. The plasma frequency is Drude's, unscreened. All electrons are taken to have one mean free path λ, which isn't calculated. Correlations that make electrons heavier are left out.", "The remaining notes are on the crystal's structure and ground state.", "r²SCAN puts Cu's and Ag's filled d levels too high, so such a compound's gap is typically 0.6 to 1.1 eV too narrow, and can close."], "structure": {"cell": {"a": 8.01, "b": 3.721, "c": 6.772, "beta": 113.12}, "sites": [["Ag", "2a", 0, 0, 0], ["Au", "2d", 0, 0.5, 0.5], ["Se", "4i", 0.167, 0, 0.7467]], "relaxed_in": "r²SCAN", "starting_structure": "a calculated one from the Alexandria database"}, "values": {"plasma_frequency_eV": 1.71, "rms_fermi_velocity_1e5_m_per_s": 4.28, "resistivity_times_mean_free_path_1e-16_ohm_m2": 79.5, "lowest_plasma_frequency_eV": 0.95, "highest_plasma_frequency_eV": 2.06, "resistivity_times_mean_free_path_along_best_axis_1e-16_ohm_m2": 58.2, "resistivity_times_mean_free_path_along_worst_axis_1e-16_ohm_m2": 171}, "ground_state": {"method": "r²SCAN", "program": "dft", "energy_above_hull_meV_per_atom": 0, "magnetic_order": "none"}, "notes_on_the_results": {"notes": ["The plasma frequency is 2.06 eV at 17° from [101], 1.91 along b and 0.95 at 6° from [10−1], with a root mean square of 1.71. On their own k-mesh, these sums have 0.14 states per eV and atom at the Fermi level.", "The resistivity times λ is 58.2 × 10⁻¹⁶ Ω m² at 13° from [101], 68.1 along b and 171 at 3° from [10−1], with a harmonic mean of 79.5."]}, "run_times": {"this_property": ["r²SCAN single point with band energies, 3 runs (4 atoms, 480 k-points): from 17 s (bands at 224 k-points) to 24 s (bands at 320 k-points) on 4 vCPUs (AMD EPYC), summing to 63 s.", "r²SCAN single point with band energies, 2 runs (4 atoms, 480 k-points): 9 s (bands at 608 k-points) and 16 s (bands at 1,691 k-points) on 16 vCPUs (AMD EPYC).", "BoltzTraP2, band interpolation and Boltzmann transport, 3 runs (4 atoms, 2 bands): from 3 s (224 irreducible k-points) to 11 s (1,691 irreducible k-points) on 4 vCPUs (Intel Xeon), summing to 18 s.", "Together these used 12 vCPU-minutes."]}}